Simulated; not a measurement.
{"formula": "Co5Zn", "space_group": "P-62m", "property": "optical response and colour of a metal", "method": {"name": "r²SCAN", "program": "dft", "known_error": "In our tests on 21 metals, its reflectance near 633 nm missed the measured one by 4 percentage points in the median, but by 19 to 28 in copper, TiN and AuAl₂, and in an earlier test by 38 in VN."}, "notes": ["The spectrum is that of independent particles, without local fields or spin–orbit coupling. The free electrons' damping isn't calculated, but taken as 0.1 eV. The transitions between bands are smeared by 0.1 eV, and their lifetimes, which would smooth peaks and dips, are left out.", "A reflectance is a flat surface's at normal incidence, and the colour is that of its mirror reflection in daylight. They and ε are means over polarisations. The film is free-standing and has that mean ε, and the sunlight is AM1.5G. The sphere is far smaller than the wavelength, and a value for a range is a mean over photon energy.", "These are the figures of the magnetic order that is given, and can change much with that order. The plasma energy and colour can be far off if the moments are false.", "The lowest plasmon is taken as the first energy at which ε₁ rises through zero with an ε₂ under 2, or under 5 if that zero is sharp. The strongest peak of energy loss can lie far higher. Over 8 eV ε₁ often grazes zero, so the plasmon can be many eV wide, and another zero could have counted. Its energy hasn't been tested against measurement.", "The remaining notes are on the crystal's structure and ground state.", "r²SCAN puts the magnetic metals Cr, Fe and Co too low in energy beside many of their compounds, so one that has been made can seem unstable, most of all where that element is among its competing phases.", "r²SCAN can give a metal moments that are too large, or that the real one lacks, and can choose the wrong order."], "values": {"unscreened_plasma_energy_of_free_electrons_eV": 6.29, "least_unscreened_plasma_energy_over_polarisations_eV": 6.14, "polarisation_of_plasmon_and_onset": "none, as they are those of the mean ε", "lowest_plasmon_eV": 14.15, "interband_onset_eV": null, "reflectance_percent": {"450 nm": 62, "550 nm": 67, "633 nm": 69, "650 nm": 69}, "permittivity_at_633_nm": {"ε1": -14, "ε2": 26}, "interband_ε2": {"0.5 eV": 69, "0.75 eV": 63, "1 eV": 37, "1.25 eV": 30, "1.5 eV": 30, "2 eV": 25, "3 eV": 15, "5 eV": 4.6}, "plasmonic_quality_−ε1/ε2_at_633_nm": 0.52, "colour_CIELAB": {"L*": 85, "a*": 0, "b*": 4, "C*": 4}, "sunlight_absorbed_by_an_opaque_piece_percent": 30, "daylight_through_a_10_nm_film_percent": 18, "width_of_hyperbolic_range_eV": 0.0, "absorption_of_a_small_sphere_in_water_um2_per_um3": {"400 to 700 nm": 13, "700 to 1350 nm": 3.8}, "mean_interband_ε2_from_800_to_2500_nm": 45}, "structure": {"cell": {"a": 4.32, "c": 4.091}, "sites": [["Co", "2c", "1/3", "2/3", 0], ["Co", "3g", 0.3375, 0, 0.5], ["Zn", "1a", 0, 0, 0]], "relaxed_in": "r²SCAN", "starting_structure": "a calculated one from the Alexandria database"}, "ground_state": {"method": "r²SCAN", "program": "dft", "energy_above_hull_meV_per_atom": 63, "magnetic_order": "ferromagnetic"}, "notes_on_the_results": {"notes": ["The free electrons' plasma energy is 6.29 eV (6.4 across c and 6.1 along c). With the transitions between bands, the lowest plasmon lies at 14.15 eV, where the mean ε₁ rises through zero and ε₂, with the free electrons' part, is 1.5.", "Up to 8 eV, the mean ε₂ of the transitions between bands has a local peak of 5.6 at 5.9 eV. It is already over 1 at 0.3 eV, the lowest energy that is looked at, so no onset is given. A clear window, in which it stays under 1 just above the plasmon, is looked for only where the plasmon lies under 5 eV.", "At 633 nm, depending on the polarisation, it reflects 68% across c and 71% along c, a contrast of 3 points.", "Between 0.5 and 5 eV, a small sphere of it in water absorbs with its most prominent peak at 4.98 eV, where its cross-section for each volume is 107 μm² per μm³ and ε is −2.6 + 4.4i for the polarisation that absorbs most. The sphere's plasmon needs ε₁ near −3.5 and a small ε₂.", "From 7.84 eV to 8 eV, the highest that is looked at, ε₁ is negative for one polarisation and positive for another. But to count as hyperbolic it has to be larger in size than ε₂ in both, and no such range is 0.05 eV wide. Within that stretch it comes nearest at 7.99 eV, where ε is −0.53 + 3.1i across c and 0.22 + 3.7i along c."]}, "run_times": {"this_property": ["r²SCAN single point with independent-particle optics (6 atoms, 12×12×12 k-mesh, 104 bands, k·p interpolation between the k-points, spin-polarised): 3.6 min on 4 vCPUs (AMD EPYC)."]}}